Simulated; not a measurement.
{"formula": "Sr17Ge6N14", "space_group": "P-1", "property": "refractive index and optical absorption", "method": {"name": "r²SCAN by independent particles, moved to HSE06's gap, without excitons, local fields, phonons or spin–orbit coupling", "program": "dft", "known_error": "In our tests on 54 crystals with direct gaps over 1.2 eV, it missed the refractive index measured below the gap by 3% on average, while Abbe numbers were about a quarter too high, and absorption near the edge was often only half the measured."}, "caution": "The crystal's structure or ground state is in some doubt; see the notes after the results.", "values": {"refractive_index_at_long_wavelengths": 2.83, "electronic_permittivity": 8.04, "refractive_index_at_589_nm": 2.66, "refractive_index_at_589_nm_by_polarisation": {"at 42° from a": 2.35, "at 42° from b": 2.56, "at 46° from c": 3.08}, "birefringence_at_long_wavelengths": 0.153, "birefringence_at_589_nm": 0.734, "abbe_number": null, "onset_of_direct_absorption_at_1_per_μm_eV": 0.93, "onset_above_band_gap_eV": 0.38, "onset_of_direct_absorption_at_10_per_μm_eV": 1.55, "direct_absorption_at_589_nm_per_μm": 22, "efficiency_of_an_ideal_solar_cell_0.5_μm_thick_by_direct_absorption_percent": 13.8}, "structure": {"cell": {"a": 7.583, "b": 9.716, "c": 11.663, "alpha": 103.45, "beta": 95.15, "gamma": 109.78}, "sites": [["Sr", "1a", 0, 0, 0], ["Sr", "2i", 0.0416, 0.6393, 0.901], ["Sr", "2i", 0.0792, 0.7686, 0.3813], ["Sr", "2i", 0.139, 0.9695, 0.7155], ["Sr", "2i", 0.1998, 0.5885, 0.5829], ["Sr", "2i", 0.3415, 0.0875, 0.2496], ["Sr", "2i", 0.3604, 0.7292, 0.1662], ["Sr", "2i", 0.4196, 0.3206, 0.5651], ["Sr", "2i", 0.4638, 0.3999, 0.1312], ["Ge", "1d", 0.5, 0, 0], ["Ge", "1f", 0.5, 0, 0.5], ["Ge", "2i", 0.1729, 0.3175, 0.8716], ["Ge", "2i", 0.2031, 0.3588, 0.331], ["N", "2i", 0.0597, 0.83, 0.162], ["N", "2i", 0.0786, 0.2946, 0.4539], ["N", "2i", 0.1011, 0.2032, 0.1866], ["N", "2i", 0.1565, 0.5369, 0.3207], ["N", "2i", 0.2453, 0.4902, 0.9953], ["N", "2i", 0.3257, 0.2988, 0.7655], ["N", "2i", 0.4667, 0.3815, 0.3536]], "relaxed_in": "r²SCAN", "starting_structure": "a calculated one from the Open Quantum Materials Database"}, "ground_state": {"method": "r²SCAN", "program": "dft", "energy_above_hull_meV_per_atom": 14, "magnetic_order": "none"}, "notes_on_the_results": {"notes": ["Every transition is moved up by 0.21 eV, which makes the least direct gap 0.57 eV, as in HSE06. That is also its band gap, to within 0.02 eV.", "The transition across r²SCAN's least direct gap, at Γ, is weak: its Kane energy 2|p|²/m is 0.15 eV, as a mean over polarisations. The first transition at that point whose mean Kane energy is 1 eV or more lies 1.78 eV higher.", "Direct absorption that is under 1 per μm, but can still matter in a thick piece, begins at the least direct gap of 0.57 eV.", "Some polarisation reaches 1 per μm at 0.89 eV, and at 1.12 eV all of them do, a spread of 0.23 eV. The first polarisation lies at 37° from c and the last at 21° from b, 82° apart.", "Up to 8 eV, the mean ε₂, smoothed by 0.1 eV, has peaks of 5.8 at 1.9 eV, 6.0 at 3.9 eV and 4.7 at 5.7 eV.", "Light of 589 nm lies above the direct gap, so the index there is the real part of a complex one, which we haven't tested and which can change fast with the wavelength. The mean index doesn't rise from 656 nm to 486, where it is 3.02 and 2.76, so it has no Abbe number.", "Sunlight (AM1.5G) offers 64.6 mA/cm² above the band gap of 0.56 eV, of which a film 500 nm thick on a mirror, with no reflection at its front, absorbs 52.2. With only the radiative loss of a perfect absorber with that gap, a film's efficiency would be 13.8%.", "The onsets share the error of HSE06's gap. In our tests on 27 semiconductors to which it gave under 1 eV, HSE06 missed the measured gap by 0.2 eV on average.", "The remaining notes are on the crystal's structure and ground state.", "In r²SCAN, a gap as narrow as this crystal's is often half the real one, or less."]}, "run_times": {"this_property": ["HSE06 single point with band energies (37 atoms, 12 k-points, bands at 6 k-points): 72 s on 32 vCPUs (Intel Xeon).", "r²SCAN single point with independent-particle optics (37 atoms, 60 k-points, 393 bands, k·p interpolation between the k-points): 1.7 min on 16 vCPUs (AMD EPYC).", "r²SCAN single point with independent-particle optics (37 atoms, 60 k-points, 1 k-point for the optics, 130 empty bands): 83 s on 16 vCPUs (Intel Xeon).", "Together these used 87 vCPU-minutes."]}}